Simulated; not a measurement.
{"film": "amorphous In–Zn oxide (In:Zn = 5:1)", "defect": "two H in an oxygen vacancy", "series": "Pairs of H in oxygen vacancies in amorphous In–Zn oxide (In:Zn = 5:1), from site to site", "method": "Plane-wave PAW DFT in our DFT code, at the one k-point (¼, ¼, ¼) and at the film's own fixed lattice. r²SCAN found the structures, with the middle of a smooth cutoff at 330 eV in the searches and then at 540 eV. HSE06, DD-PBE0 and HISS are single points at those structures, at 510 eV. DD-PBE0 has 1/ε∞ = 0.244 of exact exchange, by the film's calculated ε∞, and HISS is a double range-separated hybrid. An even number of electrons was relaxed without spin, and then tested for a lower magnetic state in r²SCAN, but in the hybrids only at saddles with a narrow gap. \"HSE06, relaxed\" is no single point, but has each structure converged again in HSE06. At each charge DFT relaxed starting structures about the site, and for a full shell that stayed there a learned potential proposed more. The lowest form at the site was taken, which needn't be the lowest in the cell. Where hops were searched, it then settled, step by step, into any lower minimum that it reaches with its electrons kept, either over less than 0.2 eV or, if that minimum is no hop away, by a way no higher than its lowest hop. Values are for the settled form unless they say otherwise. At charge 0 only forms with both H on metals were searched, and others may lie lower. At +2, which was searched less widely, the pair is H₂, or one H on metal with a hydroxyl near it. A formation energy has the Fermi level at the conduction edge, counts O from ½O₂ and H from ½H₂ at rest, and has Kumagai and Oba's correction for a charge's images. A level (q/q′) is the Fermi level at which those charges tie. Levels are counted from the same method's conduction edge in the perfect cell, with its atoms at rest, so a negative one is in the gap and a positive one in the band. That edge is at Γ, from a 2×2×2 mesh. Electrons that spread over more than a quarter of the atoms are the band's, and give no value. Atoms' shares and charges, lengths and harmonic wavenumbers are r²SCAN's. A free energy adds the ideal gas and three modes for each atom that comes or goes, and no other change in the film's vibrations or edges. To see whether the glass itself had relaxed, each full shell's form was undone, with any missing O put back in the best of up to 25 holes. A form one hop away wasn't, and may include such a gain. It's the end of one of the lowest few hops, and others may end lower. In, Ga and Zn count as bonded to O within 2.65, 2.35 and 2.5 Å, and to H within 2.45, 2.2 and 2.25. A bond to O is broken or made if it passes that by 0.15 Å on both sides. Coordinates are in Å from the O, the vacant site, the H or the middle of two H.", "film's_making": "The film is modelled by 7 cubic, periodic and stoichiometric cells of 174 atoms, with no surface and no hydrogen of their own. A learned potential cooled each from a melt, at 30 K/ps from 1,900 to 700 K, at no pressure. Most compositions were cooled more slowly, but those like this one then tend to crystallise. 1 more of this film's cells was dropped for beginning to crystallise. r²SCAN relaxed the cells to zero pressure, though a cube keeps a shear stress of about 1 GPa, and aged them: it put a vacancy (neutral, and +2) or a proton at each O, or a hydride beside each metal atom, relaxed, undid that and relaxed again, and kept any form that was over 0.04 eV lower with no O–O or metal–metal bond. A wider search can still find lower ones. A sputtered or ALD film isn't made so, and its structure may differ.", "known_errors": "At 34 sites r²SCAN's search was repeated with twice the effort and another seed. Of their 60 forms, 49 kept their energy within 0.05 eV. Seven came out lower, by up to 0.4 eV (about 30% of r²SCAN's gap), and four higher, by up to 0.75. Forms in five compositions were relaxed again in cells eight times as large, in r²SCAN at the lower cutoff and with no new search. Some bare vacancies then gave their electrons to the band, and fell by 0.4 to 1.5 eV (30% of r²SCAN's gap or more), so the small cell can hold forms that a film wouldn't. They were all three neutral ones whose filled level lay within 0.3 eV of the conduction edge, three of 13 from there to 0.7, and seven of nine at +1 within 0.6, but none of 13 deeper forms. With electrons kept at the defect, 39 levels moved by 0.05 eV (root mean square; 4% of that gap), and 81 formation energies by 0.06, but 20 others, in which more than five atoms move over 0.5 Å, by 0.18 (15%). At the same structures, 16 r²SCAN levels differed in VASP by 0.04 eV, and 40 formation energies by 0.07 (root mean squares; 3 and 5% of the gap). From each method's conduction edge, 29 levels lay on average 0.57 eV higher in r²SCAN than in the RPA with G₀W₀'s edge, and 0.40 higher in HSE06 (19 and 14% of G₀W₀'s gap). DD-PBE0's and HISS's differed from the RPA's by 2 and 5% of it (root mean squares), though their gaps are 17% wider.", "lab_check": "We found no measured thermodynamic level or formation energy of this defect in an amorphous film, so those and their trends with composition are unchecked. HSE06's gap of amorphous InGaZnO₄ is 21% under measured ones, and DD-PBE0's and HISS's are 8 to 9% over.", "cell": {"atoms": "In60 Zn12 O102", "side_Å": 13.24, "film's_density_g/cm³": 6.63}, "site": "cell 6, site 100 (In2Zn), an O that was chosen at random, apart from its cell's others", "that_O_in_the_perfect_film": {"its_metals_(and_how_many_O_each_has)": "Zn at 1.90 Å (4 O), In at 2.09 Å (6 O), In at 2.22 Å (6 O)", "Bader_charge_e": -1.28, "electron's_potential_energy_over_the_mean_at_O_eV": 0.73}, "cell's_gap_eV": {"r²SCAN": 1.03, "HSE06": 2.03, "DD-PBE0": 2.66, "HISS": 2.93, "HSE06, relaxed": 2.12}, "calculated_static_permittivity_in_the_correction": 15.4, "charges": [{"charge": "+2", "starting_structures": "31, of which 2 went to another place or bonding", "hydrogen_is": "one H on metal and a hydroxyl", "hydrogen": [{"nearest_O_Å": 2.74, "its_metals": "Zn at 1.63 Å (3 O), In at 1.91 Å (5 O)", "other_H_Å": 2.509, "Bader_charge_e": -0.43}, {"nearest_O_Å": 1.018, "next_O_Å": 1.55, "between_those_O_Å": 2.55, "nearest_O's_metals": "In at 2.10 Å (5 O), In at 2.23 Å (5 O), In at 2.36 Å (6 O)", "other_H_Å": 2.509, "Bader_charge_e": 0.63}], "from_the_chosen_site_Å": 1.21, "film's_change": {"furthest_move": "Zn by 0.88 Å", "move_over_0.5_Å": "1 Zn, 1 O and 1 In", "bonds_broken": "4 In–O and 1 Zn–O", "bonds_made": "2 In–O and 1 Zn–O"}, "atoms_within_3.5_Å_xyz": "H 0.44 -1.17 0.05; H -0.44 1.17 -0.05; O 0.46 1.53 -0.39; In 1.92 0.00 0.30; O -1.70 0.88 0.80; Zn 0.04 -1.98 -1.31; O 0.95 0.70 2.15; O -1.78 -1.11 -1.63; Zn -0.91 0.29 2.51; In -2.55 -0.98 0.43; In 1.15 2.78 1.48; In 0.34 2.61 -2.19; O 1.06 -1.48 -2.93", "H's_wavenumbers_cm⁻¹": [2678, 1658, 1254, 1075, 886, 655], "formation_energy_eV": {"r²SCAN": 0.33, "HSE06": 0.45, "DD-PBE0": 1.01, "HISS": 1.36, "HSE06, relaxed": 0.53}, "of_which_the_images'_correction_in_r²SCAN_eV": 0.27, "to_add_for_a_free_energy_eV": {"for its H, against 0.05 bar of H₂": {"100 °C": 0.74}, "note": "Those two gases can't be in equilibrium together. In H₂, water sets a far lower potential for O, which wasn't calculated."}}, {"charge": "+1", "starting_structures": "2, of which 1 trapped their charge elsewhere in the film and 1 gave electrons to the conduction band", "no_form": "r²SCAN found none here, and the hybrids weren't tried."}, {"charge": "0", "starting_structures": "39", "hydrogen_is": "two H on metals", "hydrogen": [{"nearest_O_Å": 2.512, "its_metals": "In at 1.80 Å (4 O), In at 2.04 Å (5 O)", "other_H_Å": 2.812, "Bader_charge_e": -0.42}, {"nearest_O_Å": 2.66, "its_metals": "Zn at 1.65 Å (3 O), In at 1.90 Å (5 O)", "other_H_Å": 2.812, "Bader_charge_e": -0.44}], "from_the_chosen_site_Å": 1.41, "film's_change": {"furthest_move": "O by 1.83 Å", "move_over_0.5_Å": "7 O and 2 In", "bonds_broken": "6 In–O", "bonds_made": "7 In–O"}, "H's_wavenumbers_cm⁻¹": [1617, 1565, 926, 681, 653, 520], "formation_energy_eV": {"r²SCAN": 3.02, "HSE06": 2.95, "DD-PBE0": 2.95, "HISS": 3.19, "HSE06, relaxed": 2.95}, "a_lower_form_one_hop_away": {"hop": "from two H on metals to one H on metal and a hydroxyl", "barrier_in_r²SCAN_eV": 1.14, "formation_energy_eV": {"r²SCAN": 2.85, "HSE06": 2.72, "DD-PBE0": 2.71, "HISS": 3.09, "HSE06, relaxed": 2.71}}, "to_add_for_a_free_energy_eV": {"note": "Those two gases can't be in equilibrium together. In H₂, water sets a far lower potential for O, which wasn't calculated."}}], "level_(+2/0)_from_the_conduction_edge_eV": {"r²SCAN": 1.35, "HSE06": 1.25, "DD-PBE0": 0.97, "HISS": 0.92, "HSE06, relaxed": 1.21}, "that_level_with_the_lower_forms_one_hop_away_eV": {"r²SCAN": 1.26, "HSE06": 1.13, "DD-PBE0": 0.85, "HISS": 0.86, "HSE06, relaxed": 1.09}, "stable_charge_at_the_conduction_edge,_before_any_hop": {"r²SCAN": "+2", "HSE06": "+2", "DD-PBE0": "+2", "HISS": "+2", "HSE06, relaxed": "+2"}, "those_methods_agree_on_it": true, "formation_energy_of_this_site's_vacancy_with_no_H,_before_any_settling_elsewhere,_by_charge_eV": {"+2": {"r²SCAN": 1.44, "HSE06": 1.44, "DD-PBE0": 2.01, "HISS": 2.37, "HSE06, relaxed": 1.5}, "0": {"r²SCAN": 4.49, "HSE06": 4.44, "DD-PBE0": 4.45, "HISS": 5.16, "HSE06, relaxed": 4.41}}, "energy_of_filling_it_from_H₂,_for_each_H,_with_electrons_at_the_conduction_edge_eV": {"from charge 0 to 0": {"r²SCAN": -0.73, "HSE06": -0.74, "DD-PBE0": -0.75, "HISS": -0.98, "HSE06, relaxed": -0.73}, "from charge +2 to 0": {"r²SCAN": 0.79, "HSE06": 0.76, "DD-PBE0": 0.47, "HISS": 0.41, "HSE06, relaxed": 0.72}}, "notes": ["At charge 0, the film doesn't go back once the defect is undone, but in r²SCAN stays 0.52 eV over where it began."], "note_on_the_runs": "A run of rough relaxations has up to four, with the time of all and the steps of the longest.", "run_times": ["rough r²SCAN relaxations of a search, in our DFT code, 19 runs (174 to 175 atoms): 41 to 439 s each on 8 vCPUs (AMD EPYC, Intel Xeon).", "relaxations with a learned potential, and not DFT, 2 runs (175 atoms): 5 to 7 s each on one shared H100.", "rough r²SCAN relaxations of a search, in our DFT code, 17 runs (174 to 175 atoms): 136 to 1,977 s each on 4 vCPUs (AMD EPYC, Intel Xeon).", "r²SCAN relaxation and single point, in our DFT code, 4 runs (174 to 175 atoms): 300 to 568 s each on 8 vCPUs (Intel Xeon).", "single points in HSE06, DD-PBE0, HISS, with the search for lower states, in our DFT code, 3 runs (174 to 175 atoms): 46 to 58 s each on one H100.", "HSE06 relaxation and single point, in our DFT code, 3 runs (174 to 175 atoms): 23 to 30 s each on one H100.", "r²SCAN force constants by finite differences, in our DFT code, 3 runs (174 to 175 atoms): 215 to 1,187 s each on 8 vCPUs (AMD EPYC, Intel Xeon).", "the molecule O₂ in each method, in our DFT code (2 atoms): 76 s on one H200.", "the molecule H₂ in each method, in our DFT code (2 atoms): 63 s on one H200.", "single points in r²SCAN, HSE06, DD-PBE0, HISS, with the search for lower states, in our DFT code (174 atoms): 137 s on one H100.", "single points in HSE06, with the search for lower states, in our DFT code (174 atoms): 40 s on one H100."]}